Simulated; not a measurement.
{"step": "AlF3* → AlF2* + F*", "face": "Mo(321)", "about": "Part of a network of reactions for the thermal atomic layer deposition of Mo on itself. The slab was cut from the crystal at rev-vdW-DF2's lattice (a = 3.149 Å), and is 8.2 Å thick, with its lowest 45% of atoms held. It has narrow (110) terraces, between close-packed steps. In rev-vdW-DF2's tests of this slab with Cl, CO and an adatom, a finer k-mesh than the energies' moved an energy of adsorption by up to 0.02 eV (0.9%), a wider cell (where the site was the same) by 0.010 eV (0.5%), and more held layers by 0.007 eV (0.4%), where the percentages are of those energies' mean size.", "method": "Plane-wave PAW DFT in our DFT code. rev-vdW-DF2 made the structures and vibrations, from starts that learned potentials proposed, and r²SCAN+rVV10, optB88-vdW and RPBE are single points on those structures. optB88-vdW is close kin to rev-vdW-DF2, so their agreement shows little, and RPBE has no dispersion, so it binds large fragments too weakly. A star marks what is adsorbed. Each fragment is alone in its cell on a clean face, where a film that grows is crowded and rough. Energies are electronic, with no zero-point energy unless they say so. The slab is Mo66, with its lowest 30 atoms held, in a cell of 1.11 nm² by 25 Å, with a dipole correction. Its k-mesh is 2×2 shifted for structures and 3×3 for energies, which are extrapolated from a Gaussian smearing of 0.2 eV. Each energy had a search for lower electronic states. rev-vdW-DF2's also tested for a magnet, and the other methods have spin only where it found one. Wavenumbers are with the slab held still, so by the reduced mass the stretch of a bond to one of its atoms is too low, by up to about half where that atom is much the lighter. Reactants and products are each at their lowest found, and apart, from runs that aren't among those timed here. Free molecules and solids were relaxed in rev-vdW-DF2 too, in cells and meshes of their own, and each method has one cutoff for them and the slab. Atoms count as bonded within 1.22 times the sum of their covalent radii plus 0.1 Å, and hollows of different stacking aren't told apart.", "search": "The learned potential PET-MAD began 18 scans and 40 guesses with the bonds half made, and refined the lowest, which it also tried at 24 other places. Another learned potential climbed from 32 copies of the lowest tops. DFT tried 4 of the lowest paths, and a lower one may exist. Moves between sites and conformers are taken to be faster than the step. One calculator jumped between all these structures, which is the likely cause of any warning on its trajectory's energy.", "known_errors": ["Against 15 barriers of small molecules on Ru, Rh, Ir and NiAl, derived from measurements (three are those of functionals that match molecular beams, one of them RPBE), the mean absolute error was 0.41 eV (46% of the mean size) in rev-vdW-DF2, 0.50 (55%) in r²SCAN+rVV10, 0.35 (39%) in optB88-vdW and 0.16 (18%) in RPBE. On average rev-vdW-DF2 put the 7 from the gas 0.56 eV (77%) too low, the 5 splittings on the surface 0.29 eV (31%) too low and the 3 recombinations 0.28 eV (22%) too high. In rev-vdW-DF2, 29 differences between them of over 0.2 eV (0.87 on average) were 58% off, and 86% had the right sign. So rev-vdW-DF2 missed our pass mark (0.2 eV and 25%, with differences under 50% off and 85% right in sign). RPBE met it. Trends between faces are barely tested. No measured case had a halogen, a precursor or a large ligand, or was on Mo or a silicide.", "In all 26 whole reactions that were checked against tabulated enthalpies (of metal halides, carbonyls and RuO₄), all four methods put the way from the gaseous precursor to the film too far uphill, by a mean 1.6 to 1.9 eV a molecule (47% to 57% of the mean size). Their spread doesn't show this error, and how it's shared among the steps is unknown.", "A random 162 steps were searched again on PET-MAD alone, about three times as hard and from another seed. In rev-vdW-DF2 its top was over 0.1 eV lower (about 14% of a typical barrier) in 24, and that much higher in 11. Only 10 of the lower ones were converged saddles that lead to the products, and those were at most 0.5 eV lower.", "As a test of the program alone, VASP made r²SCAN+rVV10 single points on the same structures for 1099 steps of smaller fragments without spin. Its barriers differed from our DFT code's by a mean 0.004 eV (0.6% of their mean size), and by at most 0.03."], "outcome": "The top is a saddle that was converged on DFT's forces, with a negative curvature along its mode. DFT relaxations from its two sides gave the structures before and after it. Those could stop at 0.05 eV/Å, so either may be a shelf and no true minimum.", "top_above_the_reactants_eV": {"rev-vdW-DF2": 0.33, "r²SCAN+rVV10": 0.38, "optB88-vdW": 0.36, "RPBE": 0.26, "range": "0.12 eV, 36% of their mean size (0.05 eV without RPBE)"}, "top_above_the_free_molecule_eV": {"rev-vdW-DF2": -2.32, "r²SCAN+rVV10": -2.7, "optB88-vdW": -2.29, "RPBE": -1.7, "range": "1.00 eV, 44% of their mean size (0.41 eV without RPBE)", "signs": "agree"}, "reaction_energy_eV": {"rev-vdW-DF2": -0.17, "r²SCAN+rVV10": -0.19, "optB88-vdW": -0.12, "RPBE": -0.23, "range": "0.11 eV, 62% of their mean size (0.07 eV without RPBE)", "signs": "agree"}, "rates": {"about": "By transition-state theory, at kT/h over the highest in free energy of the top and the two sides, with no tunnelling, diffusion or count of equivalent paths. Where two fragments meet, a constant is per site, and is to be multiplied by both coverages. The adsorbate's atoms vibrate harmonically on a rigid slab, with imaginary modes and those under 50 cm⁻¹ raised to that, which understates the entropy of what is loosely bound.", "°C": [200, 300, 400], "forward": {"rev-vdW-DF2_zero_point_change_to_the_top_eV": -0.02, "rev-vdW-DF2_prefactor_over_the_top_at_300_°C_per_s": "8.5e+12", "log10_rate_constant_per_s": {"rev-vdW-DF2": [9.6, 10.2, 10.7], "r²SCAN+rVV10": [9.1, 9.8, 10.3], "optB88-vdW": [9.3, 9.9, 10.4], "RPBE": [10.4, 10.9, 11.2], "range": [1.3, 1.1, 0.9], "range_without_RPBE": [0.5, 0.4, 0.4]}}, "backward": {"rev-vdW-DF2_zero_point_change_to_the_top_eV": 0.0, "rev-vdW-DF2_prefactor_over_the_top_at_300_°C_per_s": "3.4e+12", "log10_rate_constant_per_s": {"rev-vdW-DF2": [7.3, 8.2, 8.9], "r²SCAN+rVV10": [6.5, 7.6, 8.3], "optB88-vdW": [7.4, 8.3, 8.9], "RPBE": [7.4, 8.3, 8.9], "range": [0.9, 0.7, 0.6], "range_without_RPBE": [0.9, 0.7, 0.6]}}, "from_the_gas": {"about": "Of an ideal gas that is trapped at every collision, and then either leaves or takes this step, on 15 sites a nm².", "collisions_per_site_and_s_at_10_Pa": [8800.0, 8000.0, 7400.0], "log10_chance_per_collision": {"rev-vdW-DF2": [0.0, 0.0, 0.0], "r²SCAN+rVV10": [0.0, 0.0, 0.0], "optB88-vdW": [0.0, 0.0, 0.0], "RPBE": [0.0, 0.0, 0.0], "range": [0.0, 0.0, 0.0], "range_without_RPBE": [0.0, 0.0, 0.0]}}}, "in_rev-vdW-DF2": {"apart": {"AlF3*": "Al to 5 Mo; F to 1 Mo (×2)", "AlF2*": "Al to 6 Mo; F to 1 Mo", "F*": "F to 2 Mo"}, "along_the_path": {"before": {"eV_against_the_top_on_the_structures_mesh": -0.32, "parting_Al1–F2_Å": 1.81, "bonded": "Al to 5 Mo; F to 1 Mo (×2)"}, "top": {"eV_against_the_top_on_the_structures_mesh": 0.0, "parting_Al1–F2_Å": 2.63, "bonded": "Al to 5 Mo; F to 1 Mo (×2)"}, "after": {"eV_against_the_top_on_the_structures_mesh": -0.46, "parting_Al1–F2_Å": 3.87, "bonded": "Al to 6 Mo; F to 2 Mo; F to 1 Mo"}}, "at_the_top": {"bonds_to_the_slab_Å": {"Al1–Mo(s)": [2.68, 2.94, 2.97, 3.07, 3.09], "F2–Mo(s)": [1.93], "F4–Mo(s)": [2.17]}, "own_bonds_Å": {"Al1–F3": 1.67, "Al1–F4": 1.79}, "bader_charge_e": -0.69, "bader_charges_e": {"Al1": 1.7, "F2": -0.67, "F3": -0.88, "F4": -0.84}, "work_function_eV": {"clean": 4.45, "with_it": 5.21}, "d_band_centre_of_the_bonded_atoms_when_clean_eV": -0.19, "largest_move_of_a_slab_atom_Å": 0.15, "wavenumbers_cm-1": "106i 57 84 98 123 133 183 216 343 516 535 772", "structure_Å": "Al1 0.00 0.00 1.13; F2 -2.48 -0.25 1.98; F3 0.33 1.06 2.38; F4 -0.13 -1.62 1.88; Mo(s) -0.84 0.05 -1.42; Mo(s) 0.15 2.48 -0.72; Mo(s) 2.17 0.60 -0.75; Mo(s) -2.82 -0.69 0.13; Mo(s) -0.75 -2.67 0.08"}}, "notes": ["No barrier was sought between the gas and its adsorbed state."], "run_times": ["a search for a fragment's poses with the learned potential PET-MAD (70 atoms): 389 s on 16 vCPUs (Intel Xeon).", "a search for a step's saddles with the learned potential PET-MAD (70 atoms): 557 s on 16 vCPUs (Intel Xeon).", "rev-vdW-DF2 search for a saddle and its ends in our DFT code, with the learned potential PET-MAD choosing the steps, 2 runs (70 atoms): 518 to 941 s each on 16 vCPUs (AMD EPYC).", "rev-vdW-DF2 relaxation of a slab in our DFT code (66 atoms): 29 s on 16 vCPUs (AMD EPYC).", "rev-vdW-DF2 single point on a slab in our DFT code, with a search for lower electronic states, 3 runs (66 to 70 atoms): 16 to 1,018 s each on 16 vCPUs (AMD EPYC, Intel Xeon).", "r²SCAN+rVV10 single point on a slab in our DFT code, with a search for lower electronic states, 2 runs (66 to 70 atoms): 117 to 200 s each on 16 vCPUs (AMD EPYC).", "optB88-vdW single point on a slab in our DFT code, with a search for lower electronic states, 2 runs (66 to 70 atoms): 36 to 173 s each on 16 vCPUs (AMD EPYC, Intel Xeon).", "RPBE single point on a slab in our DFT code, with a search for lower electronic states, 2 runs (66 to 70 atoms): 34 to 38 s each on 16 vCPUs (AMD EPYC).", "searches for saddles and their ends with a learned potential, and not DFT (70 atoms): 26 s on one shared H100.", "rev-vdW-DF2 force constants of an adsorbate by finite differences in our DFT code (70 atoms): 952 s on 16 vCPUs (Intel Xeon)."]}